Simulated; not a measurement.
{"formula": "NiAlCrO4", "space_group": "P4_122", "property": "band gap", "method": {"name": "HSE06, without phonons or spin–orbit coupling", "program": "dft", "known_error": "In our tests on 44 magnetic insulators of 3d metals, HSE06 missed the measured gap, mostly an edge of absorption, by 0.7 eV on average, and was usually too wide."}, "notes": ["Whether the gap is direct is judged in the zone of the magnetic cell, which is twice as large as the crystal's primitive cell and folds its bands.", "Excitations within a partly filled d shell can absorb light far below this gap.", "The remaining notes are on the crystal's structure and ground state.", "r²SCAN+U can choose the wrong magnetic order, or give one to a crystal that really has none."], "caution": "The crystal's structure or ground state is in some doubt; see the notes after the results.", "values": {"band_gap_eV": 4.95, "gap_type": "indirect", "least_direct_gap_eV": 5.02, "sizes_of_the_largest_moments_within_atomic_spheres_μB": {"Cr": 2.45, "Ni": 1.7}}, "structure": {"cell": {"a": 5.78, "c": 8.155}, "sites": [["Ni", "4a", 0, 0.2463, 0], ["Al", "4c", 0.2511, 0.2511, 0.375], ["Cr", "4b", 0.5, 0.2475, 0], ["O", "8d", 0.0047, 0.2588, 0.7469], ["O", "8d", 0.258, 0.4971, 0.9945]], "relaxed_in": "r²SCAN+U (U = 2.4 eV on Ni and 1 eV on Cr)", "starting_structure": "a calculated one from the Open Quantum Materials Database"}, "ground_state": {"method": "r²SCAN+U", "program": "dft", "energy_above_hull_meV_per_atom": 0, "band_gap_eV": 3.56, "magnetic_order": "antiferromagnetic"}, "notes_on_the_results": {"notes": ["The remaining notes are on the crystal's structure and ground state.", "In rougher runs, whose k-points may differ, another magnetic order has nearly the lowest one's energy, and a gap in r²SCAN+U that is about 0.3 eV narrower."]}, "run_times": {"this_property": ["HSE06 single point with band energies (56 atoms, 8 k-points, bands at 3 k-points, spin-polarised): 2.0 min on 32 vCPUs (AMD EPYC)."]}}